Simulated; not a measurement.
{"formula": "CaCuCo2F8", "space_group": "Cmmm", "property": "magnetic ordering temperature, exchange couplings and magnons", "method": {"name": "r²SCAN+U (U = 2.3 eV on Co) fit to collinear orders' energies, with a classical Monte Carlo", "program": "The DFT code and UppASD 6.0.2", "known_error": "On oxides and fluorides with a U it was mostly too low, and came within a quarter of the measured ordering temperature for 7 of 9 in our first test but only 1 of 11 in a second, where it gave 0.1 to 2 times the measured one, and it was far too high for a ferromagnetic iodide."}, "notes": ["The couplings are from the energies of collinear orders, with the relaxed crystal held. 14 runs were made, in cells of up to 24 atoms. The k-meshes have 32 to 72 points.", "The Curie–Weiss temperature is much rougher than an ordering temperature, and can have the wrong sign where couplings compete.", "With a U the couplings and magnons may still be too strong. Classical spins order too low, which can hide that in the temperature.", "The remaining notes are on the crystal's structure and ground state.", "r²SCAN+U can choose the wrong magnetic order, or give one to a crystal that really has none."], "caution": "Some of these results are doubtful; see the notes after them.", "structure": {"cell": {"a": 6.746, "b": 7.016, "c": 6.429}, "sites": [["Ca", "2a", 0, 0, 0], ["Cu", "2d", 0, 0, 0.5], ["Co", "4l", 0, 0.5, 0.2607], ["F", "4i", 0, 0.3211, 0], ["F", "4j", 0, 0.3132, 0.5], ["F", "8o", 0.1975, 0, 0.2778]], "relaxed_in": "r²SCAN+U (U = 2.3 eV on Co)", "starting_structure": "a calculated one from the Alexandria database"}, "values": {"neel_temperature_K": null}, "ground_state": {"method": "r²SCAN+U", "program": "dft", "energy_above_hull_meV_per_atom": 60, "magnetic_order": "antiferromagnetic"}, "notes_on_the_results": {"notes": ["This fit gave KCuF₃ five times its measured temperature, so with spins on Cu none of the figures below is given as a value.", "They are fitted to E = −Σ J e·e over pairs of unit vectors, so a positive J favours parallel spins. There are 7 couplings, out to 5.8 Å, which take in those of longer bonds. Of the couplings, 2 are too small to tell from none, and taken as none. The fit misses the energies by 0.06 meV per spin, where those energies span 17 meV per spin. The spins are Cu 1.0 and Co 3.0 μB, by the orders' net moments.", "The chief couplings in meV, each with the first atom's number of such neighbours and how their spins lie: Co–Co −0.89 (1 at 3.08 Å, parallel), −2.47 (1 at 3.35 Å, opposed), −0.11 (4 at 5.76 Å, opposed); Cu–Co −5.27 (4 at 3.71 Å, opposed), +0.42 (4 at 3.83 Å, parallel).", "All of one atom's couplings add up to: Cu +22.8, Co +13.4 meV. In such a sum each counts as positive where it favours this order. In the model, parallel spins lie 16 meV per spin above this order, with the structure held.", "In the model this order is stable against every small turn, so no spiral, canting or other order lies lower.", "In a classical Monte Carlo (UppASD) it orders at 37 K, against 66 K in mean field. The Curie–Weiss temperature is −38 K for these classical spins.", "Magnons, by UppASD's linear spin-wave theory without anisotropy: their band is 46 meV wide, and long waves travel at 3.8 km/s in the fastest direction and 1.3 in the slowest.", "With the same couplings, quantum spins that all had one S would have mean-field and Curie–Weiss temperatures (S + 1)/S times as large as these classical ones. But the model's moments differ in size, and if the real spins do too, no such factor holds.", "The remaining notes are on the crystal's structure and ground state.", "The crystal has moments on Cu, which has no U, and in our tests on such compounds the gap in r²SCAN+U was typically a third of HSE06's."]}, "run_times": {"this_property": ["r²SCAN+U single point, 14 runs (spin-polarised): from 12 s (12 atoms, 72 k-points) to 29 s (24 atoms, 32 k-points) on 4 vCPUs (AMD EPYC), summing to 5.7 min.", "UppASD, classical Heisenberg Monte Carlo temperature scan with the model's ground state and spin waves (6 spins and 28 couplings per cell, supercells of some thousands of spins): 21 s on 16 vCPUs (AMD EPYC).", "Together these used 28 vCPU-minutes."]}}